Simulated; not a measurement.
{"formula": "LaN", "space_group": "Pmmn", "property": "refractive index and optical absorption", "method": {"name": "r²SCAN by independent particles, moved to HSE06's gap, without excitons, local fields, phonons or spin–orbit coupling", "program": "dft", "known_error": "In our tests on 54 crystals with direct gaps over 1.2 eV, it missed the refractive index measured below the gap by 3% on average, while Abbe numbers were about a quarter too high, and absorption near the edge was often only half the measured."}, "notes": ["Coordinates of k are in the reciprocal axes of the conventional cell.", "The remaining notes are on the crystal's structure and ground state.", "A real form can lie above another if it is made at high pressure or temperature. DFT can also misrank two forms, as r²SCAN puts rutile above anatase, and hcp Co above bcc."], "caution": "Some of these results are doubtful; see the notes after them.", "structure": {"origin_choice": 2, "cell": {"a": 3.761, "b": 5.29, "c": 3.759}, "sites": [["La", "2a", 0.25, 0.25, 0.2437], ["N", "2b", 0.25, 0.75, 0.2181]], "relaxed_in": "r²SCAN", "starting_structure": "a calculated one from the Alexandria database"}, "values": {"refractive_index_at_long_wavelengths": 2.99, "electronic_permittivity": 8.96, "refractive_index_at_589_nm": 2.82, "refractive_index_at_589_nm_by_polarisation": {"along a": 2.88, "along b": 2.74, "along c": 2.85}, "birefringence_at_long_wavelengths": 0.154, "birefringence_at_589_nm": 0.146, "abbe_number": null, "onset_of_direct_absorption_at_1_per_μm_eV": 1.11, "onset_above_band_gap_eV": 0.21, "onset_of_direct_absorption_at_10_per_μm_eV": 1.47, "direct_absorption_at_589_nm_per_μm": 19, "efficiency_of_an_ideal_solar_cell_0.5_μm_thick_by_direct_absorption_percent": 24.9}, "ground_state": {"method": "r²SCAN", "program": "dft", "energy_above_hull_meV_per_atom": 11, "magnetic_order": "none"}, "notes_on_the_results": {"notes": ["Every transition is moved up by 0.57 eV, which makes the least direct gap 0.95 eV, as in HSE06. The band gap in HSE06 is 0.90 eV, and without phonons nothing is absorbed between the two.", "The transition across r²SCAN's least direct gap, at a point near k = (0.45, 0, 0.49), is forbidden or nearly so: its Kane energy 2|p|²/m is under 0.01 eV. No transition at that point up to 3.0 eV higher has a mean Kane energy of 1 eV.", "Some polarisation reaches 1 per μm at 1.10 eV, and at 1.25 eV all of them do, a spread of 0.15 eV. By axis, it is first reached at 1.10 eV along a, 1.10 eV along b and 1.25 eV along c.", "Up to 8 eV, the mean ε₂, smoothed by 0.1 eV, has peaks of 5.5 at 1.7 eV and 7.6 at 5.8 eV.", "Light of 589 nm lies above the direct gap, so the index there is the real part of a complex one, which we haven't tested and which can change fast with the wavelength. The mean index doesn't rise from 656 nm to 486, where it is 2.94 and 2.65, so it has no Abbe number.", "Sunlight (AM1.5G) offers 52.1 mA/cm² above the band gap of 0.90 eV, of which a film 500 nm thick on a mirror, with no reflection at its front, absorbs 44.2. With only the radiative loss of a perfect absorber with that gap, a film's efficiency would be 24.9%. That is as uncertain as the absorption near the edge.", "The shift exceeds the gap that it corrects, so the strength of the absorption near the edge is uncertain. r²SCAN misplaces the f levels of La, so the transitions from or to them are unreliable.", "Spin–orbit coupling, which is left out, narrows the band gap by 0.07 eV, and may move the onsets by as much.", "The onsets share the error of HSE06's gap. In our tests on 27 semiconductors to which it gave under 1 eV, HSE06 missed the measured gap by 0.2 eV on average.", "The remaining notes are on the crystal's structure and ground state.", "The crystal lies 11 meV per atom above another structure of this formula, one from our own calculations in space group I4mm.", "In r²SCAN, a gap as narrow as this crystal's is often half the real one, or less."]}, "run_times": {"this_property": ["HSE06 single point with band energies (4 atoms, 245 k-points, bands at 4 k-points): 11 s on 16 vCPUs (AMD EPYC).", "r²SCAN single point with independent-particle optics (4 atoms, 420 k-points, 210-point k-mesh for the optics, 56 bands, k·p interpolation between the k-points): 29 s on 4 vCPUs (AMD EPYC).", "r²SCAN single point with independent-particle optics (4 atoms, 420 k-points, 1 k-point for the optics, 30 empty bands): 9 s on 4 vCPUs (AMD EPYC).", "Together these used 5.5 vCPU-minutes."]}}